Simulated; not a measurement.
{"formula": "ScPt2Ga2", "space_group": "P2_1/m", "property": "Bader charges", "method": {"name": "r²SCAN, with Bader's analysis of the density", "program": "our DFT code", "known_error": "In our tests on over 100 crystals, our DFT code's and VASP's mean charges of an element differed by 0.01 e in the median, and by about 0.3 e at most, in perchlorates, where our DFT code's match a calculation with all the electrons."}, "notes": ["Sites are numbered by element in the order of the structure's list, and are given only where an element's atoms differ by 0.05 e or more.", "A Bader charge is not an oxidation state: in a salt it's usually smaller, and in an alloy it also counts how the atoms share the space.", "Our own script averages the atoms' charges, and gives any maximum of the density on a bond between two like atoms of a non-metal or metalloid to those atoms.", "Electrons between the atoms, as in an electride, count as an atom's unless the density has a maximum there.", "The values leave out spin–orbit coupling."], "structure": {"cell": {"a": 4.887, "b": 4.416, "c": 8.293, "beta": 103.57}, "sites": [["Sc", "2e", 0.1372, 0.25, 0.2805], ["Pt", "2e", 0.1106, 0.25, 0.9098], ["Pt", "2e", 0.6789, 0.25, 0.5032], ["Ga", "2e", 0.2322, 0.25, 0.6348], ["Ga", "2e", 0.6335, 0.25, 0.9585]], "relaxed_in": "r²SCAN", "starting_structure": "a calculated one from the Alexandria database"}, "values": {"mean_charges_e": {"Sc": 1.7, "Pt": -1.36, "Ga": 0.51}, "charges_of_unlike_sites_e": {"Pt1": -1.45, "Pt2": -1.27}, "mean_basin_volumes_Å3": {"Sc": 10.9, "Pt": 23.7, "Ga": 14.3}}, "ground_state": {"method": "r²SCAN", "program": "our DFT code", "energy_above_hull_meV_per_atom": 80, "magnetic_order": "none"}, "run_times": {"this_property": ["Our DFT code, r²SCAN single point with Bader charges (10 atoms, 528 k-points): 16 s on 16 vCPUs (AMD EPYC)."]}}